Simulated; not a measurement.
{"what": "Modifying a surface, as before an etch: O replaced by 2 Br, on bare hexagonal La₂O₃(0001)", "coverage": "7 exchanges in the cell, which is 5.8 per nm², or 7/9 for each (1×1) cell of the unreconstructed face", "series": "The coverage changes, through 1, 2, 4 and 7 in the cell.", "method": "Plane-wave PAW DFT in our DFT code, with a smooth cutoff centred on 570 eV, a Γ-centred 2×2 mesh, a dipole correction, and Gaussian smearing of 0.02 eV, extrapolated to zero. Slabs and gases were relaxed in r²SCAN+rVV10. RPBE, rev-vdW-DF2 and HSE06 are single points on the r²SCAN+rVV10 structures and lattice, and of those only rev-vdW-DF2 has dispersion. The cell keeps the untreated lattice, so a modified layer can be strained. Energies have no zero-point, thermal or spin–orbit terms, and none is a barrier. Each slab's energy had a search for lower electronic states, spin-polarised ones included (a lighter one in HSE06). Each gas is the lowest of a few shapes, in each functional's own lowest spin, which needn't be the measured ground state.", "starting_surface": "La₃₆O₅₄, over 120.3 Å². The slab was cut from the bulk crystal, with 2 layers of five planes, of which the lowest is held. Its back is bare and relaxed.", "search": "Basin hopping with short anneals, on the learned potentials PET-MAD-XS and PET-MAD-S (1.6), which have no spin, tried 12,890 structures, with the added atoms on the surface, in its bonds and beneath it. From the lowest, 200 more were tried on another learned potential. The lowest structures at a neighbouring coverage (after a further search) and with other added elements were also tried here, first on a learned potential. The structure shown was missed by this coverage's own search, and made from the lowest with another element in the added one's place. The surface's own atoms could move, but none was added or lost beyond the exchange, which fixes only the net composition. A structure didn't count if a molecule had come off, if two like added atoms had bonded, if one lay among the held atoms, or if it stood over 6 Å above the starting top. DFT calculated 21 of them and relaxed 17, with PET-MAD-S choosing the optimiser's steps. The lowest in this cell needn't be the real surface's form, nor one that it can reach.", "known_errors": "This surface's values haven't been checked against measurements. On elemental metals, r²SCAN+rVV10 overbound 14 measured adatoms by a mean 12% of their bonds (0.41 eV), and RPBE erred by 5%. Against nine measured enthalpies of reactions among main-group gases, the bare electronic energies were off by a mean 2% (0.16 eV) in r²SCAN+rVV10, 8% in RPBE, 5% in rev-vdW-DF2 and 2% in HSE06. Against four of tungsten's fluorides, which also lack spin–orbit coupling, r²SCAN+rVV10 overbound by a mean 7% (0.9 eV). Removal energies haven't been checked against measurements, and aren't etch rates. They can jump by several eV between coverages, with how well the hole heals. Of about 1,600 whose remaining atoms another calculation also reached, a fifth were over 10% lower with the rest in its lowest known form. RPBE's removal energies can be far below the others'. In one test each on Si, TiN and HfO₂, relaxing the slabs in RPBE at its own volume raised them by 1, 5 and 19% (up to 0.65 eV), which closed under a fifth of that difference. A second search, twice as hard and from another seed, ended over 0.05 eV a cell above or below the first in 3 of 78 plain overlayers, and in 33 of 76 rebuilt layers. Those 33 differed by a median 3% of the mean reaction energy (0.04 eV), and four by over 10%. On the same structures and one k-point, VASP differed from our DFT code by a mean 0.7% in both 173 reaction energies (0.01 eV) and 100 removal energies (0.03 eV). Lower structures can still have been missed. A rebuilt layer's shift of levels depends on the structure that its search ended in, which all the methods share. In 76 such layers a second search moved it by a mean 22% (0.24 eV) in r²SCAN+rVV10, and by up to 2 eV, with a change of sign. It moved 78 plain overlayers' shifts by a mean 4%, and seven of those by 0.05 to 0.5 eV.", "lowest_structure_in_r²SCAN+rVV10": "Back bonds broken in the cell, besides those of the atoms that were exchanged: 15. Added atoms that lie beneath a neighbour: 9. Atoms other than H, N, O, S and halogens that lie over 1.2 Å from the starting places that they best match: 9 La (up to 5.0 Å; 6 lifted by over 1.5 Å, and at most 4.5). With so many moved, another matching of the atoms could give far fewer broken and new bonds. New bonds among the surface's own atoms: 6 La–O.", "reaction_energies_eV (negative is downhill)": [{"reaction": "O(surface) + 2 HBr(g) → 2 Br(surface) + H₂O(g)", "mean_from_the_starting_surface": {"r²SCAN+rVV10": -3.03, "RPBE": -2.38, "rev-vdW-DF2": -2.69, "HSE06": -2.97}, "methods_on_its_sign": "they agree", "mean_from_4_to_7_in_the_cell": {"r²SCAN+rVV10": -3.0, "RPBE": -2.41, "rev-vdW-DF2": -2.63, "HSE06": -2.88}}, {"reaction": "O(surface) + Br₂(g) → 2 Br(surface) + 1/2 O₂(g)", "mean_from_the_starting_surface": {"r²SCAN+rVV10": -1.6, "RPBE": -0.97, "rev-vdW-DF2": -1.15, "HSE06": -1.44}, "methods_on_its_sign": "they agree"}], "taking_off_an_atom": {"about": "The energy to take one atom of the surface into the gas, alone or with ligands from within 5 Å. PET-MAD-S ranked up to 12 unlike atoms that have enough within that reach, mostly with only their own and the nearest others, and DFT relaxed what the easiest of those left behind. That had no further search, so each value is an upper bound on its reaction's energy in this cell. A lone atom was taken from a modified site. Bonds and moves are net changes, since a like atom can drop into the hole. Only these products were tried.", "from_this_surface": [{"leaves_as": "LaBr₃(g)", "its_unpaired_electrons_in_r²SCAN+rVV10": 0, "energy_eV": {"r²SCAN+rVV10": 5.91, "RPBE": 3.16, "rev-vdW-DF2": 5.41, "HSE06": 4.57}, "methods_on_the_sign": "they agree", "bonds_cut": {"La–O": 2, "La–Br": 8}, "net_bonds_gained_by_the_rest": {"La–Br": -1}, "its_ligands": "It had 3 of its 3 ligands, but by the net change it left 1 of those behind, and took 1 from other atoms.", "atoms_tried": 6, "largest_move_of_the_rest_Å": 0.91}]}, "the_modified_layer": {"about": "All in r²SCAN+rVV10, as means over each group. For the surface's own atoms, two numbers are the values before and after the modification. Bonds are judged by distance. A back bond joins two of the starting surface's atoms, other than H and terminal groups, and counts as broken once it's 25% longer or another atom has gone into it. ICOHP (more negative for a stronger covalent bond, and not a bond energy) and the bond order ICOBI come from our DFT code's own, still provisional projection, and compare only between bonds of the same elements. Bader's charges are left out where their basins are in doubt. Löwdin's depend on the projection, and show only trends.", "added_atoms": [{"atoms": "6 Br, bonded to 4 La, with at least one of those over 0.6 Å above it", "height_over_those_Å": 0.67, "Bader_charge_e": -0.74, "Löwdin_charge_e": -0.26, "Br–La": {"length_Å": 3.213, "range_Å": [3.04, 3.48], "ICOHP_eV": -1.78, "ICOBI": 0.28}}, {"atoms": "4 Br, bonded to 2 La", "height_over_those_Å": 1.32, "Bader_charge_e": -0.72, "Löwdin_charge_e": -0.35, "Br–La": {"length_Å": 3.032, "range_Å": [2.93, 3.13], "ICOHP_eV": -2.81, "ICOBI": 0.5}}, {"atoms": "3 Br, bonded to 5 La, with at least one of those over 0.6 Å above it", "height_over_those_Å": 0.95, "Bader_charge_e": -0.75, "Löwdin_charge_e": -0.27, "Br–La": {"length_Å": 3.328, "range_Å": [3.17, 3.53], "ICOHP_eV": -1.42, "ICOBI": 0.23}}, {"atoms": "1 Br, bonded to 3 La", "height_over_those_Å": 1.53, "Bader_charge_e": -0.72, "Löwdin_charge_e": -0.27, "Br–La": {"length_Å": 3.119, "range_Å": [3.02, 3.3], "ICOHP_eV": -2.21, "ICOBI": 0.38}}], "lowest_and_highest_added_atom_over_the_starting_top_Å": [-1.41, 5.97], "mean_distance_to_the_nearest_like_added_atom_Å": {"Br": 3.86}, "the_surface's_atoms": [{"atoms": "3 La, bonded to 1 Br of the added atoms", "rise_Å": 0.26, "Bader_charge_e": [2.08, 2.15], "change_of_Löwdin_charge_e": 0.09, "back_bonds_an_atom": {"before": 7.0, "kept": 6.0, "broken": 0.7, "lost_in_the_exchange": 0.3}, "kept_back_bonds": {"to": "O", "length_Å": [2.49, 2.496], "ICOHP_eV": [-3.25, -3.05], "ICOBI": [0.458, 0.432]}}, {"atoms": "3 La, bonded to 2 Br of the added atoms", "rise_Å": -0.07, "Bader_charge_e": [2.08, 2.05], "change_of_Löwdin_charge_e": -0.12, "back_bonds_an_atom": {"before": 7.0, "kept": 5.0, "lost_in_the_exchange": 2.0}, "kept_back_bonds": {"to": "O", "length_Å": [2.447, 2.357], "ICOHP_eV": [-3.49, -3.97], "ICOBI": [0.486, 0.543]}}, {"atoms": "1 lifted La, bonded to 2 Br of the added atoms", "rise_Å": 2.01, "Bader_charge_e": [2.09, 2.06], "change_of_Löwdin_charge_e": -0.13, "back_bonds_an_atom": {"before": 6.0, "kept": 3.0, "broken": 1.0, "lost_in_the_exchange": 2.0, "new": {"O": 1.0}}, "kept_back_bonds": {"to": "O", "length_Å": [2.471, 2.331], "ICOHP_eV": [-3.69, -4.18], "ICOBI": [0.558, 0.592]}}, {"atoms": "3 La, bonded to 3 Br of the added atoms", "rise_Å": -0.04, "Bader_charge_e": [2.08, 2.03], "change_of_Löwdin_charge_e": -0.13, "back_bonds_an_atom": {"before": 7.0, "kept": 4.0, "broken": 1.3, "lost_in_the_exchange": 1.7}, "kept_back_bonds": {"to": "O", "length_Å": [2.382, 2.331], "ICOHP_eV": [-3.84, -4.37], "ICOBI": [0.529, 0.628]}}, {"atoms": "2 lifted La, bonded to 3 Br of the added atoms", "rise_Å": 1.94, "Bader_charge_e": [2.09, 2.06], "change_of_Löwdin_charge_e": -0.16, "back_bonds_an_atom": {"before": 6.0, "kept": 2.5, "broken": 1.0, "lost_in_the_exchange": 2.5, "new": {"O": 1.0}}, "kept_back_bonds": {"to": "O", "length_Å": [2.423, 2.334], "ICOHP_eV": [-4.03, -4.17], "ICOBI": [0.606, 0.59]}}, {"atoms": "3 La, bonded to 4 Br of the added atoms", "rise_Å": 0.44, "Bader_charge_e": [2.09, 2.07], "change_of_Löwdin_charge_e": -0.17, "back_bonds_an_atom": {"before": 6.0, "kept": 3.0, "broken": 1.0, "lost_in_the_exchange": 2.0, "new": {"O": 1.0}}, "kept_back_bonds": {"to": "O", "length_Å": [2.472, 2.31], "ICOHP_eV": [-3.68, -4.58], "ICOBI": [0.557, 0.665]}}, {"atoms": "3 lifted La, bonded to 4 Br of the added atoms", "rise_Å": 4.49, "Bader_charge_e": [2.09, 2.05], "change_of_Löwdin_charge_e": -0.14, "back_bonds_an_atom": {"before": 6.0, "kept": 2.3, "broken": 1.0, "lost_in_the_exchange": 2.7}, "kept_back_bonds": {"to": "O", "length_Å": [2.561, 2.294], "ICOHP_eV": [-3.06, -4.71], "ICOBI": [0.472, 0.699]}}], "broken_back_bonds_in_the_cell": 15}, "levels_eV": {"about": "The edges are the highest filled and lowest empty levels on the mesh, from the vacuum over the top face. The whole slab's are often states of its untreated back, so the upper half's take only levels with a third or more of their weight above about the starting slab's middle, and can jump by 1 eV or more as a level crosses that share. They are a thin slab's, which may be surface states, and aren't the bulk's ionisation energy or electron affinity.", "edges": {"r²SCAN+rVV10": {"before": {"whole_slab": [-5.77, -1.34], "upper_half": [-5.77, -1.35]}, "after": {"whole_slab": [-7.29, -2.98], "upper_half": [-7.29, -2.98]}}, "HSE06": {"before": {"whole_slab": [-6.39, -1.05], "upper_half": [-6.39, -1.05]}, "after": {"whole_slab": [-7.8, -2.62], "upper_half": [-7.8, -2.57]}}}, "rise_of_the_vacuum_level_over_the_held_atoms'_potential": {"r²SCAN+rVV10": 1.57, "RPBE": 1.59, "rev-vdW-DF2": 1.45, "HSE06": 1.59}}, "other_structures": {"others_that_r²SCAN+rVV10_relaxed_to_within_0.01_to_0.2_eV_a_cell": 0, "some_with_other_sites_or_bonds (which needn't be the next lowest)": [{"r²SCAN+rVV10_energy_above_this_one_eV_a_cell": 0.55, "added_atoms": "5 Br bonded to 3 La; 3 Br bonded to 3 La, with at least one of those over 0.6 Å above it; 3 Br bonded to 4 La, with at least one of those over 0.6 Å above it; 2 Br bonded to 2 La; 1 Br bonded to 1 La, with at least one of those over 0.6 Å above it. Broken bonds of the surface's own: 14. New ones: 9."}, {"r²SCAN+rVV10_energy_above_this_one_eV_a_cell": 0.74, "added_atoms": "4 Br bonded to 2 La; 3 Br bonded to 3 La; 3 Br bonded to 5 La, with at least one of those over 0.6 Å above it; 2 Br bonded to 3 La, with at least one of those over 0.6 Å above it; 1 Br bonded to 2 La, with at least one of those over 0.6 Å above it; 1 Br bonded to 4 La, with at least one of those over 0.6 Å above it. Broken bonds of the surface's own: 16. New ones: 10."}]}, "structure": {"about": "Relaxed in r²SCAN+rVV10, in Cartesian Å, and without its 45 deepest atoms.", "cell": [[11.786, 0.0, 0.0], [-5.893, 10.207, 0.0], [0.0, 0.0, 30.0]], "added": ["Br 3.87 4.45 18.25", "Br 7.89 4.51 18.24", "Br 0.00 1.30 16.80", "Br 0.02 5.07 14.74", "Br 7.85 5.26 14.46", "Br 3.92 5.19 14.45", "Br -0.08 9.12 14.25", "Br 4.01 9.10 14.16", "Br 0.00 6.45 11.00", "Br 7.86 6.49 10.95", "Br 3.92 6.48 10.95", "Br -2.00 9.90 10.90", "Br 5.92 9.86 10.88", "Br 1.96 9.94 10.86"], "others": ["La 5.89 3.29 16.16", "La 9.59 3.30 16.16", "La 2.20 3.26 16.15", "O 7.83 2.11 15.88", "O 3.97 2.07 15.88", "O 9.89 2.39 14.00", "O 1.89 2.26 14.00", "O 5.89 2.42 13.90", "La 7.85 1.15 13.71", "La 4.00 1.22 13.67", "La -0.07 1.17 13.51", "La 1.96 3.94 12.11", "La -1.99 3.98 12.11", "La 5.91 3.96 12.10", "O 7.89 2.79 11.93", "O 3.91 2.79 11.90", "O -0.02 2.76 11.87", "O 1.96 3.55 9.83", "O -1.97 3.55 9.82", "O 5.90 3.54 9.81", "La 3.92 2.39 8.94", "La -0.01 2.40 8.94", "La 7.86 2.39 8.94", "La 0.00 9.08 8.65", "La 3.92 9.07 8.64", "La -3.93 9.08 8.63", "La 1.96 5.59 8.62", "La -1.97 5.59 8.62", "La 5.89 5.59 8.61", "O 9.83 1.06 8.15", "O 1.96 1.06 8.15", "O 5.88 1.06 8.15", "O 1.96 7.95 8.05", "O -1.96 7.95 8.05", "O 5.89 7.95 8.05", "O 3.92 4.57 7.97", "O 0.00 4.57 7.97", "O 7.86 4.58 7.96"]}, "run_times": ["r²SCAN+rVV10 relaxation of the starting surface in our DFT code, with other functionals' single points (90 atoms): 2,592 s on 16 vCPUs (Intel Xeon).", "r²SCAN+rVV10 relaxations of a gas in our DFT code, with other functionals' single points, 5 runs (2 to 4 atoms): 69 to 800 s each on 8 vCPUs (AMD EPYC).", "relaxations with the treatment undone, on the learned potential PET-MAD-S (1.6): 105 s on 16 vCPUs (AMD EPYC 9755).", "HSE06 single points in our DFT code, from r²SCAN+rVV10's states, 2 runs (90 to 97 atoms): 48 to 83 s each on one H100.", "basin hopping on the learned potentials PET-MAD-XS and PET-MAD-S (1.6), 3 runs (97 atoms): 2,624 to 2,961 s each on 16 vCPUs (AMD EPYC).", "random changes to structures, with no calculation: 8 s on 4 vCPUs (Intel Xeon).", "relaxations with a learned potential, and not DFT, 3 runs (97 atoms): 3 to 9 s each on one shared H100.", "r²SCAN+rVV10 relaxations of a coverage's candidates in our DFT code, with other functionals' single points, 2 runs (97 atoms): 1,121 to 5,210 s each on 16 vCPUs (AMD EPYC 9755, Intel Xeon).", "r²SCAN+rVV10 relaxations of the surfaces that products leave behind, in our DFT code, with other functionals' single points (93 atoms): 1,319 s on 16 vCPUs (AMD EPYC 9755)."]}